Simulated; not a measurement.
{"formula": "SrIn4S7", "space_group": "Pmmn", "property": "electric field gradients and quadrupole couplings", "method": {"name": "r²SCAN+rVV10", "program": "dft", "known_error": "In our tests on 74 crystals, 83 quadrupole couplings of various elements lay typically 10% from the measured ones, and within 25% four times in five, though small ones can be far off."}, "notes": ["The gradients are for atoms at rest. Vzz is the tensor's principal value of largest size. A coupling is the size of eQVzz/h, for the isotope's tabulated quadrupole moment Q (Stone, IAEA, INDC(NDS)-0833, 2021). A site's number counts its element's sites in the structure's order.", "Spin–orbit coupling is left out, which can move the gradients at and beside In. In our tests it moved some heavy elements' by next to nothing, and Bi's in Bi₂Se₃ by over half.", "The remaining notes are on the crystal's structure and ground state.", "The gap in r²SCAN+rVV10 is typically 20 to 30% too narrow, by our tests."], "values": {"sites": {"Sr": {"Vzz_1e21_V_per_m2": -5.67, "asymmetry": 0.3, "isotope": "87Sr", "quadrupole_coupling_size_MHz": 41.8, "highest_NQR_line_MHz": 6.92}, "In1": {"Vzz_1e21_V_per_m2": -16.9, "asymmetry": 0.23, "Vzz_axis": "along b", "isotope": "115In", "quadrupole_coupling_size_MHz": 316, "highest_NQR_line_MHz": 52.5}, "In2": {"Vzz_1e21_V_per_m2": 9.93, "asymmetry": 0.62, "Vzz_axis": "along a (towards a neighbouring S)", "isotope": "115In", "quadrupole_coupling_size_MHz": 185, "highest_NQR_line_MHz": 29.9}, "S1": {"Vzz_1e21_V_per_m2": -10.7, "asymmetry": 0.49, "isotope": "33S", "quadrupole_coupling_size_MHz": 17.9, "highest_NQR_line_MHz": 9.32}, "S2": {"Vzz_1e21_V_per_m2": 3.52, "asymmetry": 0.42, "isotope": "33S", "quadrupole_coupling_size_MHz": 5.91, "highest_NQR_line_MHz": 3.04}, "S3": {"Vzz_1e21_V_per_m2": -8.42, "asymmetry": 0.8, "isotope": "33S", "quadrupole_coupling_size_MHz": 14.1, "highest_NQR_line_MHz": 7.78}, "S4": {"Vzz_1e21_V_per_m2": -12.1, "asymmetry": 0.19, "isotope": "33S", "quadrupole_coupling_size_MHz": 20.3, "highest_NQR_line_MHz": 10.2}}}, "structure": {"origin_choice": 2, "cell": {"a": 5.373, "b": 17.058, "c": 6.638}, "sites": [["Sr", "2a", 0.25, 0.25, 0.0813], ["In", "4e", 0.25, 0.5133, 0.8161], ["In", "4e", 0.25, 0.6349, 0.3502], ["S", "2b", 0.25, 0.75, 0.1309], ["S", "4e", 0.25, 0.0006, 0.199], ["S", "4e", 0.25, 0.1248, 0.7136], ["S", "4e", 0.25, 0.6514, 0.7171]], "relaxed_in": "r²SCAN+rVV10", "starting_structure": "a calculated one from the Alexandria database"}, "ground_state": {"method": "r²SCAN+rVV10", "program": "dft", "energy_above_hull_meV_per_atom": 84, "magnetic_order": "none"}, "notes_on_the_results": {"notes": ["By Löwdin's projections, In1's p orbital along the axis of Vzz holds 0.56 electrons, and the two across it 0.48 each on average; In2's p orbital along the axis of Vzz holds 0.50 electrons, and the two across it 0.51 each on average. These counts move charge from anions to cations, so they compare only between sites with like neighbours, and to about 0.03 electron. In our tests an imbalance of under 0.2 electron followed the gradient poorly.", "The remaining notes are on the crystal's structure and ground state.", "The crystal's relaxation began in space group Pmn2_1 with 24 atoms in the primitive cell, and ended within 0.03 Å of the higher symmetry of space group Pmmn."]}, "run_times": {"this_property": ["r²SCAN+rVV10 single point with electric field gradients (24 atoms, 72 k-points): 17 s on 16 vCPUs (AMD EPYC).", "r²SCAN+rVV10 single point (24 atoms, 72 k-points): 31 s on 16 vCPUs (AMD EPYC).", "Together these used 13 vCPU-minutes."]}}